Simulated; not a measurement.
{"step": "HCHO* → HCO* + H*", "covered_by": "(EtCp)*, 4 in the cell, or 2.3 a nm²", "abbreviations": {"EtCp": "ethylcyclopentadienyl, C7H9"}, "face": "Mo(110)", "about": "Part of a network of reactions for the thermal atomic layer deposition of Mo on itself. The slab was cut from the crystal at rev-vdW-DF2's lattice (a = 3.149 Å), and is 6.7 Å thick, with its lowest 50% of atoms held. In rev-vdW-DF2's tests of this slab with Cl, CO and an adatom, a finer k-mesh than the energies' moved an energy of adsorption by up to 0.03 eV (1.5%), a wider cell (where the site was the same) by 0.02 eV (0.8%), and more held layers by 0.02 eV (0.9%), where the percentages are of those energies' mean size. ", "method": "Plane-wave PAW DFT in our DFT code. rev-vdW-DF2 made the structures and vibrations, from starts that learned potentials proposed, and r²SCAN+rVV10, optB88-vdW and RPBE are single points on those structures. optB88-vdW is close kin to rev-vdW-DF2, so their agreement shows little. RPBE has no dispersion, so it binds large fragments too weakly, to the slab and to each other. A star marks what is adsorbed. Energies are electronic, with no zero-point energy unless they say so. PET-MAD ran with D3 dispersion. The slab is Mo100, with its lowest 50 atoms held, in a cell of 1.75 nm² by 25 Å, with a dipole correction. Its k-mesh is 2×2 shifted for structures and 3×3 for energies, which are extrapolated from a Gaussian smearing of 0.2 eV. Each energy had a search for lower electronic states. rev-vdW-DF2's also tested for a magnet, and the other methods have spin only where it found one. In a bond or a structure the slab's atoms are marked (s) and the layer's (l), and z is from the slab's highest atom under the layer alone. Atoms count as bonded within 1.22 times the sum of their covalent radii plus 0.1 Å, and hollows of different stacking aren't told apart. Wavenumbers are with the slab held still, so by the reduced mass the stretch of a bond to one of its atoms is too low, by up to about half where that atom is much the lighter. The layer is held still too, so the stretch of a heavy atom's bond to one of its light atoms can be several times too low. The layer's copies are spectators, and whatever the equation names is added to them. Every structure has that same count, which stay whole on the slab but are arranged anew, and its energy is taken against the layer alone, as its own search arranged it, which needn't be the lowest way. What is added can squeeze the spectators into the rest of a small cell, which can cost more than on a wide face at this coverage. Only a metal atom that is added, bare or in a complex, may bond to spectators, and not if one of its ligands is their like. Any other bond to one counts as another species, and so as another step. Whether such a layer would form, or last at a process's temperature, isn't tested here. Each reactant and product is at its lowest found, in a cell of its own with the whole layer.", "the_layer_alone_in_rev-vdW-DF2": {"copies_by_their_bonds": {"C to 1 Mo; C to 2 Mo (×4)": 3, "C to 1 Mo (×2); C to 2 Mo; C to 3 Mo (×2)": 1}}, "search": "The learned potential PET-MAD began 18 scans and 40 guesses with the bonds half made, tried tops in 64 further arrangements of the spectators, and refined the lowest. DFT tried 3 of its lowest paths, and a lower one may exist. Moves between sites, of the spectators too, are taken to be faster than the step.", "known_errors": ["Against 15 barriers of small molecules on Ru, Rh, Ir and NiAl, derived from measurements (three are those of functionals that match molecular beams, one of them RPBE), the mean absolute error was 0.41 eV (46% of the mean size) in rev-vdW-DF2, 0.50 (55%) in r²SCAN+rVV10, 0.35 (39%) in optB88-vdW and 0.16 (18%) in RPBE. On average rev-vdW-DF2 put the 7 from the gas 0.56 eV (77%) too low, the 5 splittings on the surface 0.29 eV (31%) too low and the 3 recombinations 0.28 eV (22%) too high. In rev-vdW-DF2, 29 differences between them of over 0.2 eV (0.87 on average) were 58% off, and 86% had the right sign. So rev-vdW-DF2 missed our pass mark (0.2 eV and 25%, with differences under 50% off and 85% right in sign). RPBE met it. Trends between faces are barely tested. No measured case had a halogen, a precursor or a large ligand, or was on Mo or a silicide.", "That check is of clean faces. Among spectators only two values were checked, water's binding among O on Ru and CO's barrier to burning among O on Rh (with 0.44 of a layer, against the measured 0.5), and the mean absolute error was 0.18 eV (20% of the mean size) in rev-vdW-DF2, 0.33 (37%) in r²SCAN+rVV10, 0.18 (21%) in optB88-vdW and 0.27 (30%) in RPBE. These are too few for a pass.", "A lower arrangement may exist. A fragment that is no step's reactant has seldom had such a start.", "Of 161 random states and tops on covered faces, a search twice as long from another seed found one lower by over 0.1 eV for 29 (18%), by 1.12 eV at most, and only a higher one for 25. It found one for 1 of the 2 that had none.", "In 14 random cases with no spin in the narrower cells, VASP's r²SCAN+rVV10 gave the saddles' heights over their two ends within 0.008 eV of this program's on average (1.0% of their mean size), and 0.04 eV at worst."], "outcome": "The top is a saddle that was converged on DFT's forces, with a negative curvature along its mode. DFT relaxations from its two sides gave the structures before and after it. Those could stop at 0.05 eV/Å, so either may be a shelf and no true minimum.", "top_above_the_reactants_eV": {"covered": {"rev-vdW-DF2": 0.68, "r²SCAN+rVV10": 0.72, "optB88-vdW": 0.71, "RPBE": 0.55, "range": "0.17 eV, 26% of their mean size (0.04 eV without RPBE)"}, "clean": {"rev-vdW-DF2": 0.41, "r²SCAN+rVV10": 0.43, "optB88-vdW": 0.43, "RPBE": 0.42}}, "top_above_the_free_molecule_eV": {"covered": {"rev-vdW-DF2": -1.67, "r²SCAN+rVV10": -1.95, "optB88-vdW": -1.61, "RPBE": -0.66, "range": "1.29 eV, 88% of their mean size (0.34 eV without RPBE)", "signs": "agree"}, "clean": {"rev-vdW-DF2": -1.98, "r²SCAN+rVV10": -2.25, "optB88-vdW": -1.9, "RPBE": -1.15}}, "top_above_the_products_eV": {"covered": {"rev-vdW-DF2": 1.0, "r²SCAN+rVV10": 1.08, "optB88-vdW": 1.05, "RPBE": 0.65, "range": "0.43 eV, 46% of their mean size (0.08 eV without RPBE)"}, "clean": {"rev-vdW-DF2": 0.87, "r²SCAN+rVV10": 0.93, "optB88-vdW": 0.88, "RPBE": 0.84}}, "reaction_energy_eV": {"covered": {"rev-vdW-DF2": -0.32, "r²SCAN+rVV10": -0.36, "optB88-vdW": -0.34, "RPBE": -0.11, "range": "0.25 eV, 88% of their mean size (0.04 eV without RPBE)", "signs": "agree"}, "clean": {"rev-vdW-DF2": -0.46, "r²SCAN+rVV10": -0.49, "optB88-vdW": -0.44, "RPBE": -0.42}}, "rise_of_the_top_from_the_clean_face_eV": {"rev-vdW-DF2": 0.31, "r²SCAN+rVV10": 0.3, "optB88-vdW": 0.29, "RPBE": 0.49, "range": "0.20 eV, 58% of their mean size (0.02 eV without RPBE)", "signs": "agree"}, "rates": {"about": "By transition-state theory, at kT/h over the highest in free energy of the top and the two sides, with no tunnelling, diffusion or count of equivalent paths. Where two fragments meet, a constant is per site, and is to be multiplied by both coverages. The adsorbate's atoms vibrate harmonically on a rigid slab, with imaginary modes and those under 50 cm⁻¹ raised to that, which understates the entropy of what is loosely bound. They leave out the layer's own vibrations and the entropy of its arrangements.", "°C": [200, 300, 400], "forward": {"rev-vdW-DF2_zero_point_change_to_the_top_eV": -0.13, "rev-vdW-DF2_prefactor_over_the_top_at_300_°C_per_s": "9.9e+12", "log10_rate_constant_per_s": {"rev-vdW-DF2": [7.1, 8.2, 9.0], "r²SCAN+rVV10": [6.6, 7.8, 8.6], "optB88-vdW": [6.8, 7.9, 8.7], "RPBE": [8.5, 9.3, 9.9], "range": [1.9, 1.5, 1.3], "range_without_RPBE": [0.5, 0.4, 0.4]}}, "backward": {"rev-vdW-DF2_zero_point_change_to_the_top_eV": -0.03, "rev-vdW-DF2_prefactor_over_the_top_at_300_°C_per_s": "1.3e+13", "log10_rate_constant_per_s": {"rev-vdW-DF2": [2.7, 4.6, 5.9], "r²SCAN+rVV10": [1.8, 3.8, 5.2], "optB88-vdW": [2.2, 4.2, 5.5], "RPBE": [6.4, 7.6, 8.5], "range": [4.6, 3.8, 3.3], "range_without_RPBE": [0.9, 0.8, 0.7]}}, "from_the_gas": {"about": "Of an ideal gas that is trapped at every collision, and then either leaves or takes this step, on 15 sites a nm². It assumes a free way to where the path begins, which may be a ready hole in the layer, so the real chance may be orders of magnitude lower.", "collisions_per_site_and_s_at_10_Pa": [15000.0, 13000.0, 12000.0], "log10_chance_per_collision_if_the_way_in_is_free": {"rev-vdW-DF2": [0.0, 0.0, 0.0], "r²SCAN+rVV10": [0.0, 0.0, 0.0], "optB88-vdW": [0.0, 0.0, 0.0], "RPBE": [0.0, 0.0, 0.0], "range": [0.0, 0.0, 0.0], "range_without_RPBE": [0.0, 0.0, 0.0]}}}, "in_rev-vdW-DF2": {"apart": {"HCHO*": "C to 3 Mo; H to 1 Mo; O to 2 Mo", "HCO*": "C to 3 Mo; O to 2 Mo", "H*": "H to 3 Mo"}, "along_the_path": {"before": {"eV_against_the_top_on_the_structures_mesh": -0.65, "parting_C1–H3_Å": 1.11, "bonded": "C to 3 Mo; H to 1 Mo; O to 2 Mo"}, "top": {"eV_against_the_top_on_the_structures_mesh": 0.0, "parting_C1–H3_Å": 1.58, "bonded": "C to 3 Mo; H to 2 Mo; O to 2 Mo"}, "after": {"eV_against_the_top_on_the_structures_mesh": -0.72, "parting_C1–H3_Å": 2.5, "bonded": "C to 3 Mo; H to 3 Mo; O to 2 Mo"}}, "at_the_top": {"bonds_to_the_slab_Å": {"C1–Mo(s)": [2.14, 2.49, 2.52], "H3–Mo(s)": [1.84, 2.15], "O4–Mo(s)": [2.12, 2.19]}, "own_bonds_Å": {"C1–H2": 1.11, "C1–O4": 1.42}, "bader_charge_e": -1.24, "bader_charges_e": {"C1": -0.01, "H2": 0.03, "H3": -0.21, "O4": -1.05}, "work_function_eV": {"the_layer_alone": 3.34, "with_it": 3.45}, "wavenumbers_cm-1": "900i 181 274 336 401 486 802 874 915 1159 1543 2885", "to_the_nearest_spectators_Å": ["H3–H(l) 2.10", "H2–H(l) 2.45", "O4–C(l) 2.89"], "structure_Å": "C1 0.00 0.00 1.51; H2 -0.17 0.41 2.52; H3 -1.54 -0.28 1.34; O4 0.34 -1.38 1.61; Mo(s) 0.98 0.94 -0.15; Mo(s) -0.84 -1.69 -0.12; Mo(s) -1.75 0.87 -0.09; Mo(s) 1.87 -1.75 0.08; H(l) -2.71 -0.32 3.08; H(l) 1.01 2.53 2.92; C(l) 3.17 -1.71 2.04"}}, "notes": ["Some of the clean face's values are from a cell of another width."], "doubts": ["The barrier to getting through the layer from the gas has no estimate here, and may be what limits this step."], "run_times": ["a search for a fragment's layers with the learned potential PET-MAD (244 atoms): 8,285 s on 16 vCPUs (AMD EPYC).", "anneals by molecular dynamics, and relaxations with a learned potential, and not DFT (164 atoms): 132 s on one shared H100.", "relaxations with a learned potential, and not DFT (164 atoms): 2 s on one shared H100.", "rev-vdW-DF2 relaxation of a slab in our DFT code, 4 runs (164 atoms): 325 to 925 s each on 16 vCPUs (AMD EPYC).", "a run of our DFT code that needed more memory, 2 runs (164 to 168 atoms): 347 to 348 s each on 16 vCPUs (AMD EPYC).", "rev-vdW-DF2 single point on a slab in our DFT code, with a search for lower electronic states, 2 runs (164 to 168 atoms): 299 to 392 s each on 32 vCPUs (AMD EPYC, Intel Xeon).", "a search for a fragment's poses with the learned potential PET-MAD (104 atoms): 108 s on 16 vCPUs (AMD EPYC).", "a search for a step's saddles with the learned potential PET-MAD, 2 runs (104 to 168 atoms): 642 to 2,816 s each on 16 vCPUs (AMD EPYC).", "a search for a fragment's poses among spectators with the learned potential PET-MAD (168 atoms): 1,088 s on 16 vCPUs (AMD EPYC).", "rev-vdW-DF2 search for a saddle and its ends in our DFT code, with the learned potential PET-MAD choosing the steps (168 atoms): 2,405 s on 16 vCPUs (AMD EPYC).", "rev-vdW-DF2 single point on a slab in our DFT code, with a search for lower electronic states, 2 runs (164 atoms): 218 to 1,869 s each on 16 vCPUs (Intel Xeon).", "r²SCAN+rVV10 single point on a slab in our DFT code, with a search for lower electronic states, 2 runs (164 to 168 atoms): 455 to 633 s each on 16 vCPUs (AMD EPYC, Intel Xeon).", "optB88-vdW single point on a slab in our DFT code, with a search for lower electronic states, 2 runs (164 to 168 atoms): 138 to 288 s each on 16 vCPUs (AMD EPYC, Intel Xeon).", "RPBE single point on a slab in our DFT code, with a search for lower electronic states, 2 runs (164 to 168 atoms): 90 to 348 s each on 16 vCPUs (AMD EPYC, Intel Xeon).", "rev-vdW-DF2 force constants of an adsorbate by finite differences in our DFT code (168 atoms): 1,022 s on 16 vCPUs (AMD EPYC)."]}